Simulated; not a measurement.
{"kind": "a ferroelectric domain wall in a random alloy", "material": "Ga₀.₆₂₅Sc₀.₃₇₅N", "phase": "wurtzite (P6₃mc), whose non-polar parent has flat hexagonal layers. That phase is assumed, and needn't be the stable one, nor switch in practice", "condition": "on its own relaxed lattice", "wall": "180° wall on (11-20), the armchair inversion boundary", "method": "Plane-wave PAW DFT at 0 K, with no applied field and no zero-point energy, in the DFT code, whose builds are named with the runs below. The main method is r²SCAN+rVV10, on whose forces the structures were relaxed. The periodic cell has 240 sites and two walls, and is 25 Å long. It holds one random arrangement (number 1), with the guests spread evenly over the planes, and its lattice is the single domain's, relaxed in the host's shape. The wall's energy is the mean of four walls, from two cells in which the domains have changed places, so that the alloy's local preference for either domain cancels. One wall was then put at four places, 1.7 Å apart, which climbing elastic bands join, with the wall held flat, so that all the rows of atoms in one plane reverse together. A wall that moves row by row meets lower barriers. The learned potential PET-MAD proposed starts and steps. It relaxed 6 shaken copies of each single domain, 11 of each place of the wall and several starting paths for each band, and DFT tried the lowest. A copy of a single domain in which a row had reversed wasn't counted, though in a rich alloy one can be lower. The values in r²SCAN, PBEsol, LDA and HSE06 are single points on the main method's structures, stretched as each one's lattice of the pure host is, which tend to agree better than separate relaxations would. In a rich alloy the pure host's stretch leaves the other methods under stress. The DFT code's energies are on a shifted 2×2×1 k-mesh, at a cutoff of 540 eV (510 in HSE06). Its search for lower electronic states was on for each of those points, which were closed shells, without spin.", "numerical_checks": "One arrangement in a small cell is only a sample. Along one series of AlScN the wall's energy strayed from a smooth trend by up to about 20%. Barriers hold only for the cell that is named, since in AlN eight lone defects' effects on one changed by 100% of their mean size, on average, in a cell of twice the area.", "series": ["The 180° wall on (11-20), the armchair inversion boundary, in GaN alloyed with Sc, in arrangement 1, changing the share of its Ga that is replaced", "The 180° wall on (11-20), the armchair inversion boundary, in GaN with about 38% of its Ga replaced, in arrangement 1, changing the guests"], "lab_check": "No measured barrier or binding energy was found, nor any directly measured wall energy, so those are unchecked. The main method met five of six marks on walls' structure and gap, which were set beforehand. At GaN's (10-10) wall one domain's Ga layers lie 7.5 pm along c from the other's N layers, against a measured 8 ± 1 (7% less), and the wall expands by 4.7 pm, against 0 ± 4, which is the miss (1.7% of the planes' spacing; Labat et al., doi:10.1021/acsnano.5b03857). That plane is lower than (11-20), as is seen. The gap there is unchanged within 0.4%, where luminescence suggests a fall of 0.55% (arXiv:1607.04036). That met its mark only barely, so small changes of a gap shouldn't be trusted. In GaN with 31% Sc, the steps between facing columns are 2% larger for the metals, and 15% smaller for N, than those imaged in a film that its authors modelled at that share (arXiv:2312.08645).", "wall_energy_mJ_per_m2": {"r²SCAN+rVV10": 247, "r²SCAN": 234, "PBEsol": 225, "LDA": 242, "HSE06": 225}, "mean_barrier_of_the_three_steps_in_both_directions_mJ_per_m2": {"r²SCAN+rVV10": 155, "r²SCAN": 155, "PBEsol": 144, "LDA": 153, "HSE06": 155}, "agreement": "The methods agree on the sign of the wall's energy, and span 9% of the largest value. The methods agree on the sign of the mean barrier to one step of the wall, and span 7% of the largest value.", "frame": "The wall lies in the xy plane, with the domain A above it and B below, and a step moves it upwards, so that B grows. From the non-polar parent, A's cations are shifted against its anions towards +x, and B's towards −x, and at a 90° wall both towards +z as well. A row is a line of atoms along x.", "steps": [{"band": 1, "cations_in_the_rows_that_reverse": {"Ga": 5, "Sc": 3}, "barrier_upwards_and_downwards_eV": {"r²SCAN+rVV10": [1.191, 1.335], "r²SCAN": [1.195, 1.338], "PBEsol": [1.104, 1.241], "LDA": [1.145, 1.3], "HSE06": [1.191, 1.333]}}, {"band": 2, "cations_in_the_rows_that_reverse": {"Sc": 3, "Ga": 5}, "barrier_upwards_and_downwards_eV": {"r²SCAN+rVV10": [1.082, 1.17], "r²SCAN": [1.087, 1.167], "PBEsol": [1.016, 1.097], "LDA": [1.066, 1.15], "HSE06": [1.087, 1.158]}}, {"band": 3, "cations_in_the_rows_that_reverse": {"Ga": 5, "Sc": 3}, "barrier_upwards_and_downwards_eV": {"r²SCAN+rVV10": [1.007, 1.132], "r²SCAN": [1.021, 1.14], "PBEsol": [0.939, 1.051], "LDA": [0.953, 1.082], "HSE06": [1.033, 1.142]}}], "in_r²SCAN+rVV10": {"lattice_Å": {"a": 3.319, "c": 5.172}, "shift_between_the_domains_as_a_share_of_the_pure_host's": 0.898, "wall's_area_in_the_cell_Å2": 118.9, "pure_host's_wall_energy_mJ_per_m2": 398, "bonds_and_charges": {"about": "An ion's neighbours are the counter-ions within 1.27 times the mean of its three shortest bonds.", "in_a_single_domain": {"Ga": {"ions_by_number_of_neighbours": {"4": 75}, "shortest_mean_longest_bond_Å": [1.918, 1.963, 2.051], "least_and_most_Bader_charge": [1.61, 1.66]}, "N": {"least_and_most_Bader_charge": [-1.82, -1.65]}, "Sc": {"ions_by_number_of_neighbours": {"4": 45}, "shortest_mean_longest_bond_Å": [2.03, 2.079, 2.163], "least_and_most_Bader_charge": [1.87, 1.9]}}, "within_2.9_Å_of_the_walls": {"Ga": {"ions_by_number_of_neighbours": {"4": 40}, "shortest_mean_longest_bond_Å": [1.894, 1.961, 2.099], "least_and_most_Bader_charge": [1.6, 1.67]}, "N": {"least_and_most_Bader_charge": [-1.81, -1.65]}, "Sc": {"ions_by_number_of_neighbours": {"4": 24}, "shortest_mean_longest_bond_Å": [2.013, 2.079, 2.177], "least_and_most_Bader_charge": [1.88, 1.91]}}}}, "gap_on_the_k-mesh,_which_misses_Γ,_in_a_single_domain_and_with_the_walls_eV": {"r²SCAN+rVV10": [3.51, 3.36], "HSE06": [4.3, 4.16]}, "structure_in_r²SCAN+rVV10": {"about": "The atoms within 2.9 Å of the plane where the domains were joined, in Å.", "cell": [[10.344, 0.0, 0.0], [0.0, 11.497, 0.0], [-0.006, 2.782, 24.978]], "atoms": ["Ga -0.349 4.733 -2.442", "Ga 2.205 6.529 -2.487", "N 0.247 6.589 -2.488", "N 2.740 4.636 -2.515", "Sc -0.325 10.473 -2.529", "Ga 2.224 0.954 -2.511", "N 0.271 1.013 -2.501", "N 2.803 10.588 -2.531", "Sc 4.837 4.720 -2.497", "Ga 7.439 6.617 -2.429", "N 5.515 6.682 -2.352", "N 8.038 4.784 -2.420", "Sc 4.909 10.518 -2.540", "Ga 7.416 0.905 -2.627", "N 5.481 0.959 -2.672", "N 7.889 10.486 -2.582", "Ga -0.375 1.959 -0.909", "Ga 2.221 3.706 -0.874", "N 0.238 3.784 -0.842", "N 2.822 1.869 -0.877", "Ga -0.291 7.507 -0.851", "Sc 2.353 9.431 -0.868", "N 0.203 9.377 -0.870", "N 2.822 7.398 -0.887", "Sc 4.932 1.838 -0.900", "Ga 7.432 3.789 -0.881", "N 5.450 3.781 -0.820", "N 7.954 1.934 -1.056", "Ga 4.808 7.574 -0.813", "Sc 7.451 9.383 -0.874", "N 5.301 9.447 -0.759", "N 8.081 7.434 -0.825", "Sc 0.155 10.512 0.864", "Ga 2.897 0.874 0.822", "N -0.298 1.058 0.843", "N 2.271 10.572 0.851", "Ga 0.343 4.704 0.903", "Ga 2.884 6.530 0.849", "N -0.218 6.548 0.889", "N 2.357 4.653 0.878", "Ga 5.548 10.424 0.908", "Sc 7.960 1.002 0.830", "N 4.965 0.745 0.872", "N 7.600 10.496 0.828", "Sc 5.485 4.769 0.955", "Ga 8.149 6.474 0.862", "N 4.858 6.723 0.910", "N 7.598 4.623 0.883", "Ga 0.354 7.539 2.466", "Sc 2.951 9.545 2.488", "N -0.317 9.364 2.523", "N 2.290 7.575 2.364", "Ga 0.352 1.900 2.481", "Ga 2.906 3.699 2.512", "N -0.242 3.770 2.520", "N 2.353 1.819 2.457", "Ga 5.531 7.546 2.488", "Sc 7.937 9.432 2.535", "N 5.126 9.497 2.578", "N 7.472 7.429 2.400", "Sc 5.412 1.800 2.606", "Ga 8.136 3.714 2.526", "N 4.826 3.755 2.623", "N 7.474 1.883 2.646"]}, "run_times": ["r²SCAN+rVV10 relaxation of the unit cell, with starts or steps proposed by the learned potential PET-MAD, and its Berry phases (4 atoms): 25 s on 8 vCPUs (AMD EPYC).", "r²SCAN+rVV10 relaxations and elastic bands of a clean wall in the DFT code, with starts or steps proposed by the learned potential PET-MAD (60 atoms): 821 s on 8 vCPUs (AMD EPYC).", "r²SCAN+rVV10 single points, with a search for lower electronic states (60 atoms): 89 s on 8 vCPUs (AMD EPYC).", "r²SCAN+rVV10 relaxations of the alloy's two single domains, in the DFT code, with starts or steps proposed by the learned potential PET-MAD (240 atoms): 520 s on 16 vCPUs (AMD EPYC).", "r²SCAN+rVV10 relaxations of the alloy with the wall at one place, in the DFT code, with starts or steps proposed by the learned potential PET-MAD, 5 runs (240 atoms): 330 to 2,462 s each on 16 vCPUs (AMD EPYC, Intel Xeon).", "r²SCAN+rVV10 elastic bands of one step of the wall, in the DFT code, with starts or steps proposed by the learned potential PET-MAD, 3 runs (240 atoms): 1,830 to 3,598 s each on 16 vCPUs (AMD EPYC, Intel Xeon).", "r²SCAN+rVV10 single points, with a search for lower electronic states (240 atoms): 5,866 s on 16 vCPUs (Intel Xeon).", "r²SCAN relaxation of the unit cell, with starts or steps proposed by the learned potential PET-MAD, and its Berry phases (4 atoms): 25 s on 8 vCPUs (AMD EPYC).", "r²SCAN single points, with a search for lower electronic states (240 atoms): 2,874 s on 16 vCPUs (AMD EPYC).", "PBEsol relaxation of the unit cell, with starts or steps proposed by the learned potential PET-MAD, and its Berry phases (4 atoms): 22 s on 8 vCPUs (AMD EPYC).", "PBEsol single points, with a search for lower electronic states (240 atoms): 714 s on 16 vCPUs (Intel Xeon).", "LDA relaxation of the unit cell, with starts or steps proposed by the learned potential PET-MAD, and its Berry phases (4 atoms): 28 s on 8 vCPUs (AMD EPYC).", "LDA single points, with a search for lower electronic states (240 atoms): 793 s on 16 vCPUs (Intel Xeon).", "HSE06 relaxation of the unit cell, with starts or steps proposed by the learned potential PET-MAD (4 atoms): 28 s on 8 vCPUs (AMD EPYC).", "HSE06 single points, with a search for lower electronic states (240 atoms): 335 s on one H100."]}